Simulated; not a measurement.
{"formula": "Pd3Ga2", "space_group": "I4/mmm", "property": "optical response and colour of a metal", "method": {"name": "r²SCAN", "program": "dft", "known_error": "In our tests on 21 metals, its reflectance near 633 nm missed the measured one by 4 percentage points in the median, but by 19 to 28 in copper, TiN and AuAl₂, and in an earlier test by 38 in VN."}, "notes": ["The spectrum is that of independent particles, without local fields or spin–orbit coupling. The free electrons' damping isn't calculated, but taken as 0.1 eV. The transitions between bands are smeared by 0.1 eV, and their lifetimes, which would smooth peaks and dips, are left out.", "A reflectance is a flat surface's at normal incidence, and the colour is that of its mirror reflection in daylight. They and ε are means over polarisations. The film is free-standing and has that mean ε, and the sunlight is AM1.5G. The sphere is far smaller than the wavelength, and a value for a range is a mean over photon energy.", "The lowest plasmon is taken as the first energy at which ε₁ rises through zero with an ε₂ under 2, or under 5 if that zero is sharp. The strongest peak of energy loss can lie far higher. Over 8 eV ε₁ often grazes zero, so the plasmon can be many eV wide, and another zero could have counted. Its energy hasn't been tested against measurement."], "structure": {"cell": {"a": 3.084, "c": 15.299}, "sites": [["Pd", "2a", 0, 0, 0], ["Pd", "4e", 0, 0, 0.1889], ["Ga", "4e", 0, 0, 0.3964]], "relaxed_in": "r²SCAN", "starting_structure": "a calculated one from the Alexandria database"}, "values": {"unscreened_plasma_energy_of_free_electrons_eV": 7.15, "least_unscreened_plasma_energy_over_polarisations_eV": 5.64, "polarisation_of_plasmon_and_onset": "across c", "lowest_plasmon_eV": 12.77, "interband_onset_eV": null, "reflectance_percent": {"450 nm": 39, "550 nm": 50, "633 nm": 67, "650 nm": 69}, "permittivity_at_633_nm": {"ε1": -7.9, "ε2": 7.3}, "interband_ε2": {"0.5 eV": 34, "0.75 eV": 15, "1 eV": 14, "1.25 eV": 11, "1.5 eV": 8.7, "2 eV": 6.5, "3 eV": 7.6, "5 eV": 6.1}, "plasmonic_quality_−ε1/ε2_at_633_nm": 1.1, "colour_CIELAB": {"L*": 77, "a*": 9, "b*": 14, "C*": 17}, "sunlight_absorbed_by_an_opaque_piece_percent": 31, "daylight_through_a_10_nm_film_percent": 49, "width_of_hyperbolic_range_eV": 0.0, "absorption_of_a_small_sphere_in_water_um2_per_um3": {"400 to 700 nm": 30, "700 to 1350 nm": 3.6}, "mean_interband_ε2_from_800_to_2500_nm": 14}, "ground_state": {"method": "r²SCAN", "program": "dft", "energy_above_hull_meV_per_atom": 65, "magnetic_order": "none"}, "notes_on_the_results": {"notes": ["The free electrons' plasma energy is 7.15 eV (7.8 across c and 5.6 along c). The plasmon is given for light polarised across c, where the crystal conducts best. That polarisation's ε₁ first rises through zero at 3.19 eV, but with an ε₂ of 7.0 that is too damped to count as a plasmon. The lowest zero that is sharp, or has little loss, is the plasmon at 12.77 eV.", "Up to 8 eV, the mean ε₂ of the transitions between bands has local peaks of 7.9 at 3.8 eV and 7.2 at 5.6 eV. For light polarised across c, the ε₂ of the transitions between bands is already over 1 at 0.3 eV, the lowest energy that is looked at, so no onset is given. A clear window, in which it stays under 1 just above the plasmon, is looked for only where the plasmon lies under 5 eV.", "The absorption of a small sphere of it in water has no strong, clear peak between 0.5 and 5 eV. The sphere's plasmon needs ε₁ near −3.5 and a small ε₂.", "From 2.58 eV to 3.19 eV, ε₁ is negative for one polarisation and positive for another, and that is the widest of several such stretches. But to count as hyperbolic it has to be larger in size than ε₂ in both, and no such range is 0.05 eV wide. Within that stretch it comes nearest at 2.77 eV, where ε is −0.78 + 7.8i across c and 0.77 + 7.8i along c."]}, "run_times": {"this_property": ["r²SCAN single point with independent-particle optics (5 atoms, 800 k-points, 400-point k-mesh for the optics, 80 bands, k·p interpolation between the k-points): 44 s on 4 vCPUs (AMD EPYC)."]}}